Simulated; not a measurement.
{"formula": "Ca2MgRh4As3", "space_group": "P-4m2", "property": "Bader charges", "method": {"name": "r²SCAN, with Bader's analysis of the density", "program": "our DFT code", "known_error": "In our tests on over 100 crystals, our DFT code's and VASP's mean charges of an element differed by 0.01 e in the median, and by about 0.3 e at most, in perchlorates, where our DFT code's match a calculation with all the electrons."}, "notes": ["Sites are numbered by element in the order of the structure's list, and are given only where an element's atoms differ by 0.05 e or more.", "A Bader charge is not an oxidation state: in a salt it's usually smaller, and in an alloy it also counts how the atoms share the space.", "Our own script averages the atoms' charges, and gives any maximum of the density on a bond between two like atoms of a non-metal or metalloid to those atoms.", "Electrons between the atoms, as in an electride, count as an atom's unless the density has a maximum there."], "structure": {"cell": {"a": 4.091, "c": 10.648}, "sites": [["Ca", "2g", 0, 0.5, 0.2539], ["Mg", "1a", 0, 0, 0], ["Rh", "1c", 0.5, 0.5, 0.5], ["Rh", "1d", 0, 0, 0.5], ["Rh", "2g", 0, 0.5, 0.8554], ["As", "1b", 0.5, 0.5, 0], ["As", "2g", 0, 0.5, 0.6321]], "relaxed_in": "r²SCAN", "starting_structure": "a calculated one from the Alexandria database"}, "values": {"mean_charges_e": {"Ca": 1.42, "Mg": 1.56, "Rh": -0.76, "As": -0.45}, "charges_of_unlike_sites_e": {"Rh1": -0.33, "Rh2": -0.35, "Rh3": -1.18, "As1": -0.75, "As2": -0.3}, "mean_basin_volumes_Å3": {"Ca": 13.2, "Mg": 5.8, "Rh": 21.5, "As": 20.0}}, "ground_state": {"method": "r²SCAN", "program": "our DFT code", "energy_above_hull_meV_per_atom": 39, "magnetic_order": "none"}, "run_times": {"this_property": ["Our DFT code, r²SCAN single point with Bader charges (10 atoms, 486 k-points): 27 s on 4 vCPUs (AMD EPYC)."]}}